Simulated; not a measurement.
{"formula": "CaF2", "space_group": "P4_2/mnm", "property": "band gap under pressure", "method": {"name": "r²SCAN, from cells of slightly less and more volume with the shape and atoms relaxed, at 0 K", "program": "dft", "known_error": "In our tests of r²SCAN on nine mostly stiff crystals without moments, the gap's dE/d ln V was on average 1.0 eV from the measured one and its dE/dP 7 meV per GPa, though a soft crystal's error per GPa can be many times that."}, "notes": ["The remaining notes are on the crystal's structure and ground state.", "The gap of a halide in r²SCAN is typically 25 to 35% too narrow, by our tests."], "structure": {"cell": {"a": 5.165, "c": 3.561}, "sites": [["Ca", "2a", 0, 0, 0], ["F", "4f", 0.3075, 0.3075, 0]], "relaxed_in": "r²SCAN", "starting_structure": "a calculated one from the Open Quantum Materials Database"}, "values": {"gap_slope_with_pressure_meV_per_GPa": 57.0, "gap_slope_with_log_volume_eV": -4.01, "least_direct_gap_slope_with_log_volume_eV": -4.01, "hydrostatic_bulk_modulus_GPa": 70.4}, "measured": ["Measured on CaF2 (Fm-3m): bulk modulus 84.5 GPa (adiabatic).", "Measured on CaF2 (cubic, Fm-3m): bulk modulus 82.7 GPa (single crystal).", "Measured on CaF2 (Fm-3m): bulk modulus 84 GPa."], "ground_state": {"method": "r²SCAN", "program": "dft", "energy_above_hull_meV_per_atom": 83, "band_gap_eV": 7.6, "magnetic_order": "none"}, "notes_on_the_results": {"notes": ["With 2% less and more volume (steps of 0.02 in ln V), and the shape and atoms relaxed, the pressure changes by +1.47 and −1.34 GPa, which is a bulk modulus of 70.4 GPa. Each 1% of volume changes a by 0.41% and c by 0.19%.", "The r²SCAN gap changes by +80 meV when squeezed and by −80 meV when stretched, so dE/d ln V is −4.01 eV and dE/dP is 57.0 meV per GPa.", "The gap stays direct, so the least direct gap has nearly the same slope.", "The remaining notes are on the crystal's structure and ground state.", "The crystal's relaxation began in space group Pnnm with 6 atoms in the primitive cell, and ended within 0.03 Å of the higher symmetry of space group P4_2/mnm.", "The crystal lies 83 meV per atom above another structure of this formula, a measured one (COD 2300449) in space group Fm-3m."]}, "run_times": {"this_property": ["r²SCAN relaxation in a fixed cell, 6 runs (6 atoms, 400 k-points): from 8 s (1 step) to 20 s (3 steps) on 4 vCPUs (AMD EPYC), summing to 86 s.", "r²SCAN single point with band energies, 3 runs (6 atoms, bands at 75 k-points): from 5 s (120 k-points) to 8 s (90 k-points) on 4 vCPUs (AMD EPYC), summing to 21 s.", "Together these used 7.1 vCPU-minutes."]}}